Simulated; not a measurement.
{"formula": "TlLaSn2Cl8", "space_group": "P-1", "property": "Bader charges", "method": {"name": "r²SCAN+rVV10, with Bader's analysis of the density", "program": "our DFT code", "known_error": "In our tests on over 100 crystals, our DFT code's and VASP's mean charges of an element differed by 0.01 e in the median, and by about 0.3 e at most, in perchlorates, where our DFT code's match a calculation with all the electrons."}, "notes": ["A Bader charge is not an oxidation state: in a salt it's usually smaller, and in an alloy it also counts how the atoms share the space.", "Our own script averages the atoms' charges, and gives any maximum of the density on a bond between two like atoms of a non-metal or metalloid to those atoms.", "The values leave out spin–orbit coupling.", "The remaining notes are on the crystal's structure and ground state.", "Without spin–orbit coupling, the gap in r²SCAN+rVV10 of a halide of Tl or Pb is typically about 10% too narrow."], "structure": {"cell": {"a": 6.045, "b": 6.716, "c": 9.283, "alpha": 84.83, "beta": 85.89, "gamma": 90.29}, "sites": [["Tl", "1a", 0, 0, 0], ["La", "1b", 0, 0, 0.5], ["Sn", "2i", 0.5313, 0.51, 0.2401], ["Cl", "2i", 0.2323, 0.83, 0.2742], ["Cl", "2i", 0.2732, 0.8671, 0.7194], ["Cl", "2i", 0.2625, 0.3522, 0.4632], ["Cl", "2i", 0.2551, 0.3826, 0.0773]], "relaxed_in": "r²SCAN+rVV10", "starting_structure": "a calculated one from the Alexandria database"}, "values": {"mean_charges_e": {"Tl": 0.78, "La": 2.13, "Sn": 1.35, "Cl": -0.7}, "mean_basin_volumes_Å3": {"Tl": 32.8, "La": 21.2, "Sn": 25.8, "Cl": 32.9}}, "ground_state": {"method": "r²SCAN+rVV10", "program": "our DFT code", "energy_above_hull_meV_per_atom": 90, "magnetic_order": "none"}, "run_times": {"this_property": ["Our DFT code, r²SCAN+rVV10 single point with Bader charges (12 atoms, 108 k-points): 8 s on 16 vCPUs (AMD EPYC)."]}}